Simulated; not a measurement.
{"formula": "Zn2SnSiAs4", "space_group": "I-4", "property": "orbital make-up of the electronic states", "method": {"name": "r²SCAN, with Löwdin's projections of the states", "program": "our DFT code", "known_error": "In our tests on 61 crystals, our DFT code and VASP agreed within 0.05 eV on a centre and 1 point on a share nine times in ten, but another choice of orbitals often changes a share by 10 to 60% of itself, and typically moves a centre by 0.1 eV, or by 0.3 for an early metal's d and 0.7 for a metal's p."}, "notes": ["Our DFT code projects the states on free atoms' orbitals, made orthogonal by Löwdin's method, and our own script averages over energy, so counts and shares are approximate.", "A shell's centre is the mean energy of the middle 80% of its filled states, over all its element's atoms, and its marks are the means around their 10% and 90% points. Its count includes its share of the bonds, so a formally empty shell has one too.", "In our tests against measurement (in arXiv:1505.05245 and arXiv:2007.11150), r²SCAN put the d states of Zn and Cd 1.6 to 3.2 eV too high.", "Energies are from the valence-band top, and states are counted down to −17 eV. A shell may have gaps between its marks, so its centre is a mean and needn't be a level. Weight in a distant band can pull a mark far out, and the centre too.", "The shares of the highest filled and the lowest empty state are means over any states that are degenerate with them. Those within 0.3 eV can differ, since a flatter band nearby can outweigh that state.", "The rest of the states lies in shells that aren't named, such as most elements' outer s, or in no orbital, as between the atoms. Most metals' empty p shells aren't projected on, so their neighbours' counts and shares take in part of that weight.", "These states are calculated without spin–orbit coupling, which would split Sn 5p."], "values": {"filled_shells": {"Zn 3d": {"electrons_per_atom": 10.0, "centre_eV": -6.94, "lower_mark_eV": -7.2, "upper_mark_eV": -6.6}, "Sn 5s": {"electrons_per_atom": 1.3, "centre_eV": -8.03, "lower_mark_eV": -12.2, "upper_mark_eV": -4.9}, "Sn 5p": {"electrons_per_atom": 2.2, "centre_eV": null, "lower_mark_eV": null, "upper_mark_eV": -1.4}, "Si 3p": {"electrons_per_atom": 2.4, "centre_eV": null, "lower_mark_eV": null, "upper_mark_eV": -2.1}, "As 4s": {"electrons_per_atom": 1.7, "centre_eV": -10.94, "lower_mark_eV": -12.6, "upper_mark_eV": -5.0}, "As 4p": {"electrons_per_atom": 4.0, "centre_eV": -2.93, "lower_mark_eV": -6.6, "upper_mark_eV": -0.8}}, "shares_within_0.3_eV_of_the_valence_band_top_percent": {"As 4p": 85, "Sn 5p": 4, "Zn 3d": 3, "Si 3p": 1, "As 4s": 1, "the rest": 5}, "shares_within_0.3_eV_of_the_conduction_band_bottom_percent": {"As 4p": 32, "Sn 5s": 23, "As 4s": 17, "Si 3p": 8, "Sn 5p": 2, "the rest": 19}, "shares_of_the_highest_filled_state_percent": {"As 4p": 87, "Zn 3d": 3, "Sn 5p": 2, "As 4s": 1, "Si 3p": 1, "the rest": 6}, "shares_of_the_lowest_empty_state_percent": {"As 4s": 34, "Sn 5s": 16, "As 4p": 14, "the rest": 36}}, "structure": {"cell": {"a": 5.731, "c": 11.359}, "sites": [["Zn", "2a", 0, 0, 0], ["Zn", "2c", 0, 0.5, 0.25], ["Sn", "2b", 0, 0, 0.5], ["Si", "2d", 0, 0.5, 0.75], ["As", "8g", 0.2298, 0.2454, 0.8672]], "relaxed_in": "r²SCAN", "starting_structure": "a calculated one from the Open Quantum Materials Database"}, "ground_state": {"method": "r²SCAN", "program": "our DFT code", "energy_above_hull_meV_per_atom": 7, "magnetic_order": "none"}, "notes_on_the_results": {"notes": ["Part of Sn 5p lies far down, among the s bands, which pull its lower mark down to −11.4 eV, and can pull its centre too, which comes out at −4.35 eV, so neither is given as a value.", "Part of Si 3p lies far down, among the s bands, which pull its lower mark down to −11.4 eV, and can pull its centre too, which comes out at −5.17 eV, so neither is given as a value.", "The remaining notes are on the crystal's structure and ground state.", "At its size, the gap in r²SCAN is typically 20 to 40% too narrow, by our tests, and can be under half the real one."]}, "run_times": {"this_property": ["Our DFT code, r²SCAN single point with density of states (8 atoms, 6×6×6 k-mesh, 11×11×11 k-mesh for the density of states): 12 s on 16 vCPUs (AMD EPYC)."]}}